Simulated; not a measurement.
{"formula": "Ba2CaGa3Sn4", "space_group": "P-4m2", "property": "Bader charges", "method": {"name": "r²SCAN, with Bader's analysis of the density", "program": "our DFT code", "known_error": "In our tests on over 100 crystals, our DFT code's and VASP's mean charges of an element differed by 0.01 e in the median, and by about 0.3 e at most, in perchlorates, where our DFT code's match a calculation with all the electrons."}, "notes": ["Sites are numbered by element in the order of the structure's list, and are given only where an element's atoms differ by 0.05 e or more.", "A Bader charge is not an oxidation state: in a salt it's usually smaller, and in an alloy it also counts how the atoms share the space.", "Our own script averages the atoms' charges, and gives any maximum of the density on a bond between two like atoms of a non-metal or metalloid to those atoms.", "Electrons between the atoms, as in an electride, count as an atom's unless the density has a maximum there.", "The values leave out spin–orbit coupling."], "structure": {"cell": {"a": 4.848, "c": 12.503}, "sites": [["Ba", "2g", 0, 0.5, 0.2658], ["Ca", "1a", 0, 0, 0], ["Ga", "1b", 0.5, 0.5, 0], ["Ga", "2g", 0, 0.5, 0.6252], ["Sn", "1c", 0.5, 0.5, 0.5], ["Sn", "1d", 0, 0, 0.5], ["Sn", "2g", 0, 0.5, 0.8482]], "relaxed_in": "r²SCAN", "starting_structure": "a calculated one from the Alexandria database"}, "values": {"mean_charges_e": {"Ba": 1.25, "Ca": 1.32, "Ga": -0.33, "Sn": -0.71}, "charges_of_unlike_sites_e": {"Ga1": -0.46, "Ga2": -0.27, "Sn1": -0.31, "Sn2": -0.33, "Sn3": -1.09}, "mean_basin_volumes_Å3": {"Ba": 29.8, "Ca": 15.4, "Ga": 25.9, "Sn": 35.3}}, "ground_state": {"method": "r²SCAN", "program": "our DFT code", "energy_above_hull_meV_per_atom": 136, "magnetic_order": "none"}, "run_times": {"this_property": ["Our DFT code, r²SCAN single point with Bader charges (10 atoms, 300 k-points): 49 s on 4 vCPUs (Intel Xeon)."]}}